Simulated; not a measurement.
{"property": "hyperfine couplings of a paramagnetic defect, as ESR and ENDOR would see them", "host": "3C-SiC", "formula": "SiC", "defect": "Au on a site of Si", "symbol": "Au_Si", "charge": 2, "spin_S": "1/2", "method": "Every coupling is calculated by DFT, and not measured, in the plane-wave PAW program VASP 6.6.1 (a patched build), with the tensors as in Szász, Hornos, Marsman and Gali (Phys. Rev. B 88, 075202). Each is under its method's name: the screened hybrid HSE06; DD-PBE0, an unscreened hybrid with a share of 1/ε∞ = 0.153 of exact exchange (with ε∞ from r²SCAN in our DFT code); the meta-GGA r²SCAN; or the GGA PBEsol. With less exact exchange a trapped carrier tends to spread further. The cell has 216 sites, on r²SCAN's lattice from our DFT code, with the Γ point alone, a cutoff of 400 eV and the PAW files Au, C and Si_GW. The starting structure and the spin came from an earlier search over sites, shapes and spins, in r²SCAN and HSE06 in our DFT code. HSE06 relaxed it at that spin, aiming at forces under 0.05 eV/Å. Each method was then made self-consistent at that one structure and spin, from HSE06's orbitals. The contact term includes VASP's perturbative term for the core's polarisation at Au and C, which VASP finds with a GGA's potential in every method. It leaves out the frozen core's polarisation at Si. No quadrupole coupling is given for Au, as the field gradient there depends too much on the PAW file or on spin–orbit coupling. The calculation is scalar-relativistic, with no spin–orbit coupling, and so has no g shift and no orbital term. It has no vibrations either. Nuclear spins, moments and abundances are from EasySpin's table, after Stone (IAEA INDC(NDS)-0658 and 0650).", "lab_check": "For transition-metal guests' own nuclei, the method missed its check against 28 measured couplings: HSE06's median error in a coupling's size was 39%, with 8 within 30%. DD-PBE0's was 39%, r²SCAN's 51% and PBEsol's 48%. Even the 16 d³ and d⁵ ions of V to Fe, which have little orbital moment, were all too small in size in HSE06, by 30 to 57%. The 5 d⁷ and d⁸ ions of Co, Ni and Cu, whose orbital term is left out, were all too large, by 15 to 216%. For nuclei other than transition-metal guests' own, the method passed its check against 73 measured couplings of 45 centres: HSE06's median error in a coupling's size was 7%, with 65 within 30%. DD-PBE0's was 7%, r²SCAN's 10% and PBEsol's 19%. HSE06's median error in 16 measured quadrupole couplings' sizes was 8%, and 58 of 71 centres had the point group of their source's model. Signs weren't checked, and many of the measured values were read from abstracts or from others' tables. Another 8 measured centres have no finished calculation.", "known_error": "In tests in HSE06 on a few centres, the largest coupling of the atom with the most spin changed by up to 7% in a cell twice as large (5 centres, in SiC, AlN, Si₃N₄ and HfO₂), by up to 3% with a higher cutoff and finer grids (9 centres), and by under 1% when relaxed further (10). In the first two of those tests, weaker couplings changed by up to 11% and 6%. All of those were at the Γ point. For five more centres in smaller cells of InGaZnO₄, In₂O₃ and ZnO, three of them at a mean-value point, the higher cutoff and finer grids changed none by over 4%. In narrower gaps the spin reaches further, and the errors are larger: for Se⁺ in Si, in PBEsol, 512 sites on a mesh changed the nearest Si's coupling by about 20%, and a weaker one by over a factor of two. Each PAW file was tested on a few small radicals or free ions, against all-electron X2C in PySCF in the same functional, with the coupling's operator by our own code. Each isotope below has VASP's error in a for the worst test with s-like spin, and for the worst with pure p or d spin, whose a comes from polarisation alone, where there was such a test. Those errors are percentages of the all-electron HSE06 value, and a positive one lies on the side away from zero. With p or d spin, much of r²SCAN's and PBEsol's difference from HSE06 in a is this error in the core's treatment, so b and the atoms' spins compare the functionals more fairly. The field gradients weren't tested in that way. Quadrupole couplings of B, Zn, Ga, Ge and In may be somewhat off. Searching 47 defects again, with three times the random moves, found a state that was over 0.1 eV lower at 5 of their 154 stable charges (3%), all in oxides.", "definitions": "Couplings are for H = S·A·I, with the state's whole spin S, and include the sign of the isotope's magnetic moment. The isotropic part a is the contact term. The axial part b is half of the dipolar principal value of largest size, so an axial tensor has a + 2b along its axis and a − b across it. At g = 2, 28.0 MHz splits a line by 1 mT. Vzz is the electric field gradient's principal value of largest size, and η is |Vxx − Vyy|/|Vzz|. In the methods other than HSE06, b and Vzz are from the principal values whose axes lie nearest to HSE06's. An atom's spin is the net spin, in electrons, of all the space that is nearer to it than to any other atom, so a vacancy's is shared among its neighbours. The parts by angular momentum are those within its PAW sphere, which misses much of a diffuse orbital and can take in some of a neighbour's. Places are in Å from the defect's middle. They and the axes are in the Cartesian frame of the primitive cell below. A small v is a vacancy.", "notes": ["Spin lies in the d shell of Au. Except in high-spin d⁵ and octahedral d³, the missing orbital term can change its couplings by up to a factor of three, or even their sign.", "No mesh was run in this host to show the one k-point's error. In most centres in 4H-SiC a mesh moves some shell's coupling by over a tenth in PBEsol, so some here are probably as rough."], "structure_in_HSE06": {"in_words": "One Au lies on a 4-fold site of Si, with 4 C at 2.09 to 2.10 Å.", "atoms_as_element_x_y_z_spin": ["Au 0.00 0.00 0.00 0.17", "C -1.17 1.23 -1.23 0.06", "C 1.23 -1.17 -1.23 0.06", "C 1.23 1.23 1.17 0.06", "C -1.21 -1.21 1.21 0.37"]}, "spin_on_all_atoms_by_element": {"HSE06": {"Au": 0.17, "C": 0.76, "Si": 0.07}, "DD-PBE0": {"Au": 0.18, "C": 0.74, "Si": 0.08}, "r²SCAN": {"Au": 0.18, "C": 0.75, "Si": 0.07}, "PBEsol": {"Au": 0.17, "C": 0.72, "Si": 0.11}}, "isotopes": {"¹⁹⁷Au": {"I": "3/2", "γ/2π_MHz/T": 0.741, "Q_barn": 0.547, "natural_abundance_percent": 100.0, "tests_on_radicals": {"with pure d spin": {"all_electron_a_in_HSE06_MHz": -179, "VASP's_error_percent": {"HSE06": -9, "PBEsol": 14}}, "with s-like spin": {"all_electron_a_in_HSE06_MHz": 2786, "VASP's_error_percent": {"HSE06": 5, "r²SCAN": 8, "PBEsol": 12}}, "VASP's_error_in_b_in_HSE06_percent": 25}}, "¹³C": {"I": "1/2", "γ/2π_MHz/T": 10.708, "natural_abundance_percent": 1.07, "tests_on_radicals": {"with s-like spin": {"all_electron_a_in_HSE06_MHz": 288, "VASP's_error_percent": {"HSE06": 1, "r²SCAN": 9, "PBEsol": 5}}, "with pure p spin": {"all_electron_a_in_HSE06_MHz": 83.2, "VASP's_error_percent": {"HSE06": 5, "r²SCAN": 40, "PBEsol": 19}}, "VASP's_error_in_b_in_HSE06_percent": 3}}, "²⁹Si": {"I": "1/2", "γ/2π_MHz/T": -8.465, "natural_abundance_percent": 4.6832, "tests_on_radicals": {"with s-like spin": {"all_electron_a_in_HSE06_MHz": -416, "VASP's_error_percent": {"HSE06": 1, "r²SCAN": -5, "PBEsol": 2}}, "with pure p spin": {"all_electron_a_in_HSE06_MHz": -145, "VASP's_error_percent": {"HSE06": 3, "r²SCAN": -15, "PBEsol": 8}}, "VASP's_error_in_b_in_HSE06_percent": -1}}}, "about_the_shells": "No symmetry was imposed on the runs. The approximate point group has those of the crystal's operations that keep the nearby atoms within 0.07 Å (0.2 Å in a flexible network, if its bonds match), and the main spins and their couplings within 15%, in HSE06 or on a mesh if one was run. Spins and tensors are averaged over it, since the supercell and its k-point often have less symmetry than the defect. Where they split like nuclei by more than that, the group found is too low. A shell is the nuclei of one element that lie about as far from the defect's middle and whose principal values match within about 5% of the largest, by symmetry or by chance. Its values are their mean, and its place, neighbours and axis are those of one of them. Only the defect's own atoms, those with the most spin and the most strongly coupled are given, and none that lies nearly as close to the defect's image in the next cell. The values are for one frozen structure, whose spin can be gathered on fewer atoms than ESR finds. A real centre that hops or tunnels between like distortions shows their average, and one on another of the host's sites may differ.", "approximate_point_group": "C3v", "shells": [{"nucleus": "¹⁹⁷Au", "count": 1, "role": "the defect's own", "place_Å": "0.00 0.00 0.00", "from_the_nearest_atom_with_the_most_spin_Å": 2.1, "neighbours": "4 C at 2.09 to 2.10 Å", "spin_on_each_atom": {"HSE06": 0.173, "DD-PBE0": 0.176, "r²SCAN": 0.179, "PBEsol": 0.17}, "spin_in_its_sphere_in_HSE06": {"s": -0.007, "p": 0.094, "d": 0.083}, "isotropic_a_MHz": {"DD-PBE0": -62.1, "r²SCAN": -69.3}, "core's_part_of_a_in_HSE06_MHz": -12.6, "axial_b_MHz": {"HSE06": 24.0, "DD-PBE0": 23.1, "r²SCAN": 22.1, "PBEsol": 20.2}, "principal_values_in_HSE06_MHz": [-98.6, -98.6, -26.6], "axis_of_b_in_HSE06": "0.58 0.58 -0.58"}, {"nucleus": "¹³C", "count": 1, "role": "the one with the most spin in HSE06", "place_Å": "-1.21 -1.21 1.21", "neighbours": "3 Si at 1.88 Å and 1 Au at 2.10 Å", "spin_on_each_atom": {"HSE06": 0.37, "DD-PBE0": 0.346, "r²SCAN": 0.346, "PBEsol": 0.287}, "spin_in_its_sphere_in_HSE06": {"s": 0.012, "p": 0.202}, "isotropic_a_MHz": {"DD-PBE0": 32.4, "r²SCAN": 58.6}, "core's_part_of_a_in_HSE06_MHz": -42.4, "axial_b_MHz": {"HSE06": 36.3, "DD-PBE0": 34.2, "r²SCAN": 35.3, "PBEsol": 27.6}, "principal_values_in_HSE06_MHz": [111, 1.9, 1.9], "axis_of_b_in_HSE06": "0.58 0.58 -0.58"}, {"nucleus": "²⁹Si", "count": 3, "place_Å": "-2.21 -2.21 -0.02", "from_the_nearest_atom_with_the_most_spin_Å": 1.88, "neighbours": "4 C at 1.87 to 1.88 Å", "spin_on_each_atom": {"HSE06": 0.006, "DD-PBE0": 0.007, "r²SCAN": 0.005, "PBEsol": 0.01}, "spin_in_its_sphere_in_HSE06": {"s": -0.002, "p": -0.005, "d": 0.008}, "isotropic_a_MHz": {"DD-PBE0": 18.0, "r²SCAN": 19.2}, "axial_b_MHz": {"HSE06": 0.23, "DD-PBE0": 0.21, "r²SCAN": 0.34, "PBEsol": 0.14}, "principal_values_in_HSE06_MHz": [21.0, 20.4, 20.2], "axis_of_b_in_HSE06": "-0.10 -0.10 0.99"}, {"nucleus": "¹³C", "count": 3, "place_Å": "-3.28 -1.09 3.28", "from_the_nearest_atom_with_the_most_spin_Å": 2.93, "neighbours": "4 Si at 1.87 to 1.89 Å", "spin_on_each_atom": {"HSE06": 0.037, "DD-PBE0": 0.037, "r²SCAN": 0.037, "PBEsol": 0.037}, "spin_in_its_sphere_in_HSE06": {"s": 0.002, "p": 0.022}, "isotropic_a_MHz": {"DD-PBE0": 10.1, "r²SCAN": 13.2}, "core's_part_of_a_in_HSE06_MHz": -4.4, "axial_b_MHz": {"HSE06": 4.15, "DD-PBE0": 4.17, "r²SCAN": 4.26, "PBEsol": 4.08}, "principal_values_in_HSE06_MHz": [19.2, 6.81, 6.68], "axis_of_b_in_HSE06": "0.67 0.32 -0.67"}, {"nucleus": "¹³C", "count": 3, "place_Å": "1.23 1.23 1.17", "from_the_nearest_atom_with_the_most_spin_Å": 3.45, "neighbours": "3 Si at 1.88 to 1.91 Å and 1 Au at 2.09 Å", "spin_on_each_atom": {"HSE06": 0.063, "DD-PBE0": 0.062, "r²SCAN": 0.066, "PBEsol": 0.061}, "spin_in_its_sphere_in_HSE06": {"s": 0.001, "p": 0.032}, "isotropic_a_MHz": {"DD-PBE0": 2.77, "r²SCAN": 8.57}, "core's_part_of_a_in_HSE06_MHz": -7.05, "axial_b_MHz": {"HSE06": 7.66, "DD-PBE0": 7.31, "r²SCAN": 7.54, "PBEsol": 6.18}, "principal_values_in_HSE06_MHz": [18.4, -5.53, -3.65], "axis_of_b_in_HSE06": "0.71 0.71 -0.02"}, {"nucleus": "¹³C", "count": 3, "place_Å": "3.30 -1.08 -3.30", "from_the_nearest_atom_with_the_most_spin_Å": 6.38, "neighbours": "4 Si at 1.88 to 1.89 Å", "spin_on_each_atom": {"HSE06": 0.018, "DD-PBE0": 0.018, "r²SCAN": 0.018, "PBEsol": 0.018}, "spin_in_its_sphere_in_HSE06": {"s": 0.001, "p": 0.01}, "isotropic_a_MHz": {"DD-PBE0": 7.15, "r²SCAN": 9.13}, "core's_part_of_a_in_HSE06_MHz": -1.99, "axial_b_MHz": {"HSE06": 1.97, "DD-PBE0": 1.99, "r²SCAN": 2.07, "PBEsol": 1.96}, "principal_values_in_HSE06_MHz": [11.1, 5.31, 5.17], "axis_of_b_in_HSE06": "0.69 -0.20 -0.69"}, {"nucleus": "²⁹Si", "count": 3, "place_Å": "2.24 0.05 -2.24", "from_the_nearest_atom_with_the_most_spin_Å": 5.03, "neighbours": "4 C at 1.87 to 1.88 Å", "spin_on_each_atom": {"HSE06": 0.012, "DD-PBE0": 0.013, "r²SCAN": 0.011, "PBEsol": 0.014}, "spin_in_its_sphere_in_HSE06": {"p": 0.002, "d": 0.004}, "isotropic_a_MHz": {"DD-PBE0": -3.23, "r²SCAN": -3.9}, "axial_b_MHz": {"HSE06": -1.29, "DD-PBE0": -1.32, "r²SCAN": -1.27, "PBEsol": -1.3}, "principal_values_in_HSE06_MHz": [-5.26, -1.57, -1.19], "axis_of_b_in_HSE06": "0.56 0.60 -0.56"}, {"nucleus": "²⁹Si", "count": 3, "place_Å": "-2.17 -4.36 2.17", "from_the_nearest_atom_with_the_most_spin_Å": 3.43, "neighbours": "4 C at 1.88 to 1.89 Å", "spin_on_each_atom": {"HSE06": -0.001, "DD-PBE0": -0.001, "r²SCAN": -0.001, "PBEsol": 0.0}, "spin_in_its_sphere_in_HSE06": {"p": -0.001}, "isotropic_a_MHz": {"DD-PBE0": 2.44, "r²SCAN": 2.88}, "axial_b_MHz": {"HSE06": -0.24, "DD-PBE0": -0.22, "r²SCAN": -0.25, "PBEsol": -0.19}, "principal_values_in_HSE06_MHz": [2.86, 2.71, 2.07], "axis_of_b_in_HSE06": "0.26 0.93 -0.26"}], "agreement_between_methods": {"about": "Each is against HSE06. The overlap is 1 − Σ|s − s′|/Σ(|s| + |s′|) over all atoms, and is 1 where their spins are the same. The counts and the mean are over the shells above that have a principal value of 5 MHz or more in HSE06, and the mean is of the changes' sizes, in the principal value whose axis lies nearest to that of HSE06's largest.", "DD-PBE0": {"overlap_of_the_atoms'_spins": 0.98, "shells_with_the_same_sign_of_a": "7 of 7", "same_strongest_shell": true, "mean_change_in_the_largest_principal_value_percent": 8}, "r²SCAN": {"overlap_of_the_atoms'_spins": 0.97, "shells_with_the_same_sign_of_a": "7 of 7", "same_strongest_shell": true, "mean_change_in_the_largest_principal_value_percent": 16}, "PBEsol": {"overlap_of_the_atoms'_spins": 0.91, "shells_with_the_same_sign_of_a": "7 of 7", "same_strongest_shell": true, "mean_change_in_the_largest_principal_value_percent": 28}}, "host_crystal": {"space_group": "F-43m", "primitive_cell_Å": ["2.1783 -2.1783 0.0000", "-2.1783 0.0000 -2.1783", "2.1783 2.1783 0.0000"], "supercell_matrix": [[-3, 0, 3], [-3, 0, -3], [-3, -6, -3]], "nearest_image_Å": 13.1}, "run_times": ["a rough start in PBEsol or PBEsol+U, an HSE06 relaxation, and the couplings in HSE06 and then in the three other methods, in VASP (216 atoms): 7,414 s on 16 vCPUs (Intel Xeon)."]}